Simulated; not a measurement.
{"formula": "Mg2Ag2Au", "space_group": "C2/m", "property": "Mössbauer parameters", "of": {"nucleus": "197Au"}, "method": {"name": "r²SCAN", "program": "dft", "known_error": "Those of linear gold(I) were 11 to 38% too small, and those of square-planar gold(III) up to 1.9 mm/s off, most of all where the measured one is near zero."}, "notes": ["Spin–orbit coupling is left out, which can move the gradients at and beside Au. In our tests it moved some heavy elements' by next to nothing, and Bi's in Bi₂Se₃ by over half.", "The line was fitted to shifts from −1.47 to +2.45 mm/s, so one outside that range may be further off."], "values": {"sites": {"Au": {"isomer_shift_mm_per_s": null, "quadrupole_splitting_mm_per_s": -1.28, "Vzz_1e21_V_per_m2": -11.6, "asymmetry": 0.49, "Vzz_axis": "at 82° to its shortest bond (to Mg)"}}}, "structure": {"cell": {"a": 8.947, "b": 4.093, "c": 6.399, "beta": 131.25}, "sites": [["Mg", "4i", 0.409, 0, 0.1967], ["Ag", "4i", 0.1967, 0, 0.6014], ["Au", "2a", 0, 0, 0]], "relaxed_in": "r²SCAN", "starting_structure": "a calculated one from the Alexandria database"}, "ground_state": {"method": "r²SCAN", "program": "dft", "energy_above_hull_meV_per_atom": 49, "magnetic_order": "none"}, "notes_on_the_results": {"notes": ["The parameters are for atoms at rest. Velocities are for the γ ray of 77.3 keV. The splitting has the sign of eQVzz, for the ground level's tabulated quadrupole moment Q of +547 mb (Stone, IAEA, INDC(NDS)-0833, 2021).", "At Au the isomer shift comes out as +3.44 mm/s.", "At Au, a coarser mesh of k-points changes the quadrupole splitting by 0.07 mm/s.", "By Löwdin's projections in the DFT code, Au's d orbitals hold 9.82 electrons, and dxy + dx²−y² − (dxz + dyz)/2 − dz² is +0.01, with z along the axis of Vzz. These counts move charge from anions to cations, so they compare only between sites with like neighbours, and to about 0.03 electron. A positive imbalance makes Vzz more positive, but uneven p orbitals, which aren't counted, often outweigh it.", "The isomer shift is against a source in Pt, from the density at the nucleus by a straight line that is fitted to the measured shifts of 12 sites. It misses those by nearly a fifth of their range, so the shift isn't given as a value.", "The remaining notes are on the crystal's structure and ground state.", "The crystal's relaxation began in space group C2/c with 10 atoms in the primitive cell, and ended within 0.03 Å of the higher symmetry of space group C2/m."]}, "run_times": {"this_property": ["r²SCAN single point with electric field gradients (5 atoms, 4,680 k-points): 4.7 min on 4 vCPUs (Intel Xeon).", "r²SCAN single point with electric field gradients on a coarser k-mesh as a check (5 atoms, 2,304 k-points): 88 s on 4 vCPUs (Intel Xeon).", "r²SCAN single point (5 atoms, 1,008 k-points): 32 s on 4 vCPUs (Intel Xeon).", "Together these used 27 vCPU-minutes."]}}